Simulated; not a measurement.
{"formula": "Nd3WO6(BO3)", "space_group": "P6_3", "property": "lattice thermal conductivity", "of": {"temperature_K": 300}, "method": {"name": "the phonons' Boltzmann equation with three-phonon, four-phonon and isotope scattering, and wave-like tunnelling between branches, on forces from r²SCAN", "program": "Our DFT code, phono3py 4.13 and FourPhonon 1.3, with our own scripts for the force constants", "known_error": "In our test of r²SCAN near 300 K on 44 crystals that are bonded in three dimensions, it lay typically 13% above single crystals' measured values and 50% above polycrystals', and one in ten was off by a factor of 2."}, "notes": ["The crystal is taken as perfectly ordered, and any mixing of its elements on one kind of site, as in a solid solution, would usually lower the conductivity, and greatly if their masses differ widely.", "The conductivity is a mean over directions, for the perfect lattice as it is at 0 K, whether or not that survives to this temperature.", "The force constants were fitted to the forces in 50 randomly displaced supercells, with Born charges found by perturbation theory in our DFT code with r²SCAN.", "The strongest bonds set the cubic forces' share, which says little of a loosely held atom.", "The carriers' medians are weighted by the heat that each mode carries, and that of the free path needn't be the product of the other two. These medians follow whichever modes still carry the heat, so more scattering can raise them.", "Branches are counted from the lowest at each wavevector.", "The phonons' mesh has 225 wavevectors, and a listed mode's share of the heat is that of all its equivalent wavevectors together. The modes nearest Γ also stand for the longer waves that the mesh misses, so their shares, and those of the lowest frequencies, depend on the mesh.", "Tunnelling between branches is in the conductivity, and is left out of the shares of the heat and of the medians.", "The 4f levels of Nd, which scatter phonons and hold heat in a real crystal, are left out.", "An element's sites are numbered in the order in which the structure lists them.", "Wavevectors q are in the reciprocal axes of the conventional cell.", "Our tests of these vibrations against measurement had no crystal with a partly filled 4f shell in the core.", "The values leave out spin–orbit coupling.", "The remaining notes are on the crystal's structure and ground state.", "Nd is calculated as trivalent, with its 4f electrons held in the core, so their moment and levels are left out. Its PAW file is pslibrary's, regenerated with an added f projector that was set by agreement with VASP.", "The gap in r²SCAN is usually too narrow, but the 4f levels that are left out, above all Pr's and Tb's, can really lie inside a wide gap, and make the real one narrower still.", "The ground state's values with spin–orbit coupling are our DFT code's without it, plus the changes that VASP finds in r²SCAN, since our DFT code can't add it with our PAW files that hold 4f electrons in the core."], "values": {"conductivity_W_per_m_K": 2.7, "conductivity_by_axis_W_per_m_K": {"a": 2.6, "b": 2.6, "c": 2.9}, "isotopically_pure_conductivity_W_per_m_K": 2.8, "conductivity_in_100_nm_grains_W_per_m_K": 2.0, "conductivity_by_axis_within_one_100_nm_grain_W_per_m_K": {"a": 1.9, "b": 1.9, "c": 2.2}, "frequency_below_which_heat_is_carried_in_100_nm_grains_cm-1": {"50%": 54, "90%": 176}, "percent_of_heat_by_the_lowest_three_branches_in_100_nm_grains": 72, "lattice_thermal_diffusivity_mm2_per_s": 1.2, "isochoric_heat_capacity_MJ_per_m3_K": 2.34, "heat_carriers": {"median_free_path_nm": 33, "median_speed_km_per_s": 2.7, "median_lifetime_ps": 9.8, "percent_of_heat_capacity_that_carries_half_the_heat": 0.55}, "frequency_below_which_heat_is_carried_cm-1": {"50%": 47, "90%": 130}, "percent_of_heat_by_frequency_cm-1": {"0 to 50": 57, "50 to 100": 29, "100 to 150": 6, "150 to 200": 2, "200 to 250": 1, "250 to 300": 1, "over 300": 4}, "percent_of_heat_by_branch": {"1": 26, "2": 36, "3": 19, "4": 2, "5": 1, "6": 2, "7 to 84": 15}, "modes_that_carry_the_most_heat": [{"branch": 2, "at": "q = (1/5, 0, 1/9)", "equivalent_wavevectors": 12, "frequency_cm-1": 33, "speed_km_per_s": 2.7, "lifetime_ps": 30, "percent_of_heat": 9.4}, {"branch": 1, "at": "q = (1/5, 0, 1/9)", "equivalent_wavevectors": 12, "frequency_cm-1": 32, "speed_km_per_s": 2.9, "lifetime_ps": 21, "percent_of_heat": 7.0}, {"branch": 1, "at": "q = (1/5, 0, 0)", "equivalent_wavevectors": 6, "frequency_cm-1": 25, "speed_km_per_s": 2.9, "lifetime_ps": 30, "percent_of_heat": 6.7}, {"branch": 2, "at": "q = (1/5, 0, 0)", "equivalent_wavevectors": 6, "frequency_cm-1": 27, "speed_km_per_s": 2.8, "lifetime_ps": 31, "percent_of_heat": 6.5}, {"branch": 3, "at": "q = (1/5, 0, 0)", "equivalent_wavevectors": 6, "frequency_cm-1": 48, "speed_km_per_s": 5.0, "lifetime_ps": 9.7, "percent_of_heat": 6.2}, {"branch": 3, "at": "q = (1/5, 0, 1/9)", "equivalent_wavevectors": 12, "frequency_cm-1": 58, "speed_km_per_s": 4.6, "lifetime_ps": 6.3, "percent_of_heat": 5.5}, {"branch": 3, "at": "q = (0, 0, 1/9)", "equivalent_wavevectors": 2, "frequency_cm-1": 36, "speed_km_per_s": 5.3, "lifetime_ps": 21, "percent_of_heat": 3.8}, {"branch": 2, "at": "q = (1/5, 1/5, 1/9)", "equivalent_wavevectors": 12, "frequency_cm-1": 48, "speed_km_per_s": 2.6, "lifetime_ps": 14, "percent_of_heat": 3.2}], "heat_capacity_weighted_anharmonic_linewidth_percent_of_frequency": 2.4, "cubic_forces_at_classical_thermal_displacements_percent_of_harmonic": 14, "four_phonon_percent_of_heat_carrying_phonons_scattering": 7, "tunnelling_percent_of_conductivity": 15}, "structure": {"cell": {"a": 8.709, "c": 5.532}, "sites": [["Nd", "6c", 0.0841, 0.3589, 0], ["W", "2b", "1/3", "2/3", 0.4588], ["B", "2a", 0, 0, 0.3425], ["O", "6c", 0.046, 0.1755, 0.3505], ["O", "6c", 0.1389, 0.621, 0.2329], ["O", "6c", 0.2003, 0.7288, 0.6615]], "relaxed_in": "r²SCAN", "starting_structure": "a calculated one from the Materials Project"}, "ground_state": {"method": "r²SCAN", "program": "our DFT code", "energy_above_hull_meV_per_atom": 0, "magnetic_order_without_4f_moments": "none"}, "notes_on_the_results": {"notes": ["The conductivity would be 7% higher without four-phonon scattering, and unchanged in the relaxation-time approximation.", "Our own correction for the longest sound waves, which phono3py's mesh samples poorly, gives 16% of the conductivity.", "The grains' walls are taken to scatter every phonon. The conductivity in grains includes 0.41 W/(m K) of tunnelling, which was calculated again with the walls' scattering added to the modes' widths. The values by axis within one grain include tunnelling.", "Tunnelling isn't calculated again for the mean values without four-phonon scattering and with one isotope of each element, but is held at 0.40 W/(m K).", "By the fitted force constants, the lowest optical mode at Γ is 85 cm⁻¹, moving the atoms mostly perpendicular to c, with 57% of its kinetic energy on Nd and 39% on O (35% on O3); and the lowest mode of the waves that double the cell, at M, is 59 cm⁻¹, with 57% of its kinetic energy on Nd, 21% on O and 20% on W. A mode can be low because its atoms are heavy, so these shares needn't show which atom is held most loosely.", "A separate calculation of its harmonic spectrum, by frozen waves, found no imaginary mode at its own wavevectors."]}, "run_times": {"this_property": ["Drawing of randomly displaced supercells: 3 s on 4 vCPUs (AMD EPYC).", "Our DFT code, r²SCAN single point, 54 runs: from 11 s (112 atoms, 2 k-points) to 47 s (140 atoms, 2×2×2 k-mesh) on 16 vCPUs (AMD EPYC), summing to 18 min.", "Our DFT code, r²SCAN DFPT permittivity and Born charges with their ground state (28 atoms, 36 k-points, 4×4×4 k-mesh for the field's response in a reduced basis): 2.9 min on 16 vCPUs (AMD EPYC).", "phono3py and FourPhonon, phonon Boltzmann transport with three-phonon scattering and randomly sampled four-phonon processes, after a fit of force constants to given forces (28 atoms, 225 three-phonon q-points): 6.1 min on 16 vCPUs (AMD EPYC).", "Together these used 7.3 vCPU-hours."]}}